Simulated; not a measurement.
{"formula": "Rb2AgVS4", "space_group": "Fddd", "property": "relaxed structure and ground state", "method": {"name": "vdW-DF3-opt2", "program": "VASP 6.6.1", "in_general": "The crystal is relaxed with density functional theory in VASP, a plane-wave PAW code, using vdW-DF3-opt2, a nonlocal van der Waals functional, with spin. DFT starts from a learned potential's guess (PET-MAD or PET-OMat) where that lies near the starting structure, and from the starting structure too where the guess goes far. A few collinear magnetic orders are tried wherever a moment survives, and the relaxation keeps the starting symmetry unless such an order lowers it. All this is at 0 K, for perfectly ordered crystals, without zero-point energy, spin–orbit coupling or a Hubbard U. VASP gives the energies, forces and stresses, and our own optimiser moves the atoms and the cell, with the stress corrected for the finite cutoff."}, "structure": {"origin_choice": 2, "cell": {"a": 5.758, "b": 13.182, "c": 22.758}, "sites": [["Rb", "16g", 0.125, 0.125, 0.4439], ["Ag", "8a", 0.125, 0.125, 0.125], ["V", "8b", 0.125, 0.125, 0.625], ["S", "32h", 0.0803, 0.2761, 0.9316]], "relaxed_in": "vdW-DF3-opt2", "starting_structure": "a measured one from the Crystallography Open Database", "before_relaxation": {"space_group": "Fddd", "origin_choice": 2, "cell": {"a": 5.82, "b": 13.359, "c": 23.184}, "sites": [["Rb", "16g", 0.125, 0.125, 0.4451], ["Ag", "8a", 0.125, 0.125, 0.125], ["V", "8b", 0.125, 0.125, 0.625], ["S", "32h", 0.0785, 0.2775, 0.9302]]}}, "values": {"volume_Å3_per_atom": 26.99, "density_g_per_cm3": 3.52, "formation_energy_eV_per_atom": -1.016, "band_gap_eV": 1.31, "least_direct_gap_eV": 1.44, "magnetic_order": "none"}, "measured": ["Measured at an unlisted temperature: a = 5.820 Å, b = 13.359 Å and c = 23.184 Å (Bensch and Dürichen, Chemische Berichte, 1996; COD 1509519). The relaxed volume is 4.2% smaller. In the measured cell, the relaxed fractional coordinates put every atom within 0.04 Å of its measured place."], "notes_on_the_results": {"notes": ["Relaxed Rb₂AgVS₄: space group Fddd, 16 atoms in the primitive cell, 26.99 Å³ per atom, 3.52 g/cm³", "Neighbours: Rb has 8 S at 3.30 to 3.73 Å. Ag has 4 S at 2.50 Å and 2 V at 2.88 Å [AgS₄ tetrahedron, angles 94 to 118°]. V has 4 S at 2.18 Å and 2 Ag at 2.88 Å [VS₄ tetrahedron, angles 107 to 114°]. S has 1 V at 2.18 Å, 1 Ag at 2.50 Å (V–S–Ag 76°) and 4 Rb at 3.30 to 3.73 Å. The shortest Rb–Ag distance is 3.92 Å and Rb–V 3.92 Å.", "Formation energy: −1.016 eV per atom, from bcc Rb (space group Im-3m), fcc Ag (space group Fm-3m), bcc V (space group Im-3m) and orthorhombic S₈ (space group Fddd).", "Magnetism: no moments survive from a start with parallel spins.", "Band gap (vdW-DF3-opt2): 1.31 eV, indirect, from a point near k = (0.51, 0, 0) to Γ. The least direct gap is 1.44 eV, at a point near k = (0.49, 0, 0). Here k is in the reciprocal axes of the conventional cell."]}, "run_times": {"this_calculation": ["VASP, vdW-DF3-opt2 single point, 2 runs (16 atoms): 91 s (15 k-points, spin-polarised, light settings) and 3.4 min (81 k-points) on 32 vCPUs (AMD EPYC).", "The learned potential PET-OMat, finite-difference Hessian to precondition DFT's relaxation (16 atoms): 12 s on 4 vCPUs (AMD EPYC).", "VASP, vdW-DF3-opt2 relaxation (16 atoms, 15 k-points, 5 steps): 6.6 min on 32 vCPUs (AMD EPYC).", "VASP, vdW-DF3-opt2 single point with band energies (16 atoms, 20 k-points, bands at 110 k-points): 7.0 min on 32 vCPUs (AMD EPYC).", "Together these used 9.9 vCPU-hours."]}}